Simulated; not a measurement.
{"film": "amorphous InGaZnO₄", "defect": "one N in place of an O", "series": "N atoms in place of O in amorphous InGaZnO₄, from site to site", "method": "Plane-wave PAW DFT in our DFT code, at the one k-point (¼, ¼, ¼) and at the film's own fixed lattice. r²SCAN found the structures, with the middle of a smooth cutoff at 330 eV in the searches and then at 540 eV. HSE06, DD-PBE0 and HISS are single points at those structures, at 510 eV. DD-PBE0 has 1/ε∞ = 0.276 of exact exchange, by the film's calculated ε∞, and HISS is a double range-separated hybrid. An even number of electrons was relaxed without spin, and then tested for a lower magnetic state in r²SCAN, but not in the hybrids. \"HSE06, relaxed\" is no single point, but has each structure converged again in HSE06. At each charge DFT relaxed starting structures about the site. Where a first round of those gave a form of the wanted sort, with an even number of electrons, a learned potential proposed more. The lowest form of that sort was taken, which needn't be the lowest in the cell. Where hops were searched, it then settled, step by step, into any lower minimum that it reaches with its charge kept, either over less than 0.2 eV or, if that minimum is no hop away, by a way no higher than its lowest hop. The film wasn't annealed about it. At −1 it's the ion N³⁻ at the chosen O's site, or within 2.5 Å of it. At 0 that N has one hole, and at +1 it's bonded to a neighbouring O, wherever the two then lie. A lone N with two holes, or one that is bonded to several O, wasn't searched. A single hole counts as trapped if two atoms have at least 0.45 of its spin in r²SCAN, by Hirshfeld's moments. r²SCAN tends to spread a hole, and to distort the film too little about it. It may find none where a hybrid would, and the hybrids' single points may bind one too weakly. That, or a missed form, would make the correlation energy U too low. A formation energy has the Fermi level at the same method's conduction edge, counts N from ½N₂ and O from ½O₂ at rest, and has Kumagai and Oba's correction for a charge's images. A level (q/q′) is the Fermi level at which those charges' lowest forms tie. Unless they say otherwise, levels are counted from the same method's conduction edge in the perfect cell, with its atoms at rest, so a positive one is in the band. The valence edge is that cell's highest filled level, and a level under it means that the holes would rather be in the band. Two charges' forms may lie at different places, and what is calculated from both then includes the energy of that move. The edges are from a 2×2×2 mesh through Γ. Electrons that spread over more than a quarter of the atoms are the band's, and give no value. Atoms' charges and spins, lengths and harmonic wavenumbers are r²SCAN's, the last with all but the defect's own atoms held. A free energy adds the ideal gases, those atoms' modes and an O₂'s spin states, less the chosen O's three modes for each O of the film that those atoms include or replace, and no other change in the film's vibrations or edges. To see whether the glass itself had relaxed, each of r²SCAN's forms was undone and relaxed, which can miss a gain. A form one hop away wasn't, and may include one. It's the end of a hop that was recorded, and others may end lower. In, Ga and Zn count as bonded to O, F or N within 2.65, 2.35 and 2.5 Å, and to Cl within 0.35 more. Two anions are bonded within 2.1 Å, or 2.3 with Cl. A metal's count of O leaves out an added O₂. Its bond to O is broken or made if it passes that length by 0.15 Å on both sides. Coordinates are in Å from the middle of the defect's anions, or from the O that has most of a lone hole, as are a form's distances to the chosen site and to other forms. The film's change leaves out any atom that is added or taken out, with its bonds.", "film's_making": "The film is modelled by 8 cubic, periodic and stoichiometric cells of 168 atoms, with no surface and no hydrogen of their own. A learned potential cooled each from a melt, at 10 K/ps from 1,900 to 700 K, at no pressure. r²SCAN relaxed the cells to zero pressure, though a cube keeps a shear stress of about 1 GPa, and aged them: it put a vacancy (neutral, and +2) or a proton at each O, or a hydride beside each metal atom, relaxed, undid that and relaxed again, and kept any form that was over 0.04 eV lower with no O–O or metal–metal bond. A wider search can still find lower ones. A sputtered or ALD film isn't made so, and its structure may differ.", "known_errors": "At 30 sites of ten such defects in three compositions, r²SCAN's search was repeated with up to twice the starts and other random shakes. Of their 55 forms, 51 kept their energy within 0.05 eV. The other four differed by 0.3 to 0.5 eV (20 to 35% of r²SCAN's mean gap), two each way, so a search can miss a lower form. In cells four times as large, relaxed again in r²SCAN at the lower cutoff and with no new search, 55 formation energies moved by 0.13 eV, and 39 levels by 0.12 (root mean squares; both about 9% of that gap). Those of charged added O, of two holes and of two trapped electrons moved by up to 0.5. At the same structures, 16 r²SCAN levels differed in VASP by 0.04 eV, and 47 formation energies by 0.08 (root mean squares; 3 and 6% of that gap). From each method's conduction edge, 27 two-electron levels of added O, and of N, F or Cl in an O's place, lay on average 0.60 eV higher in r²SCAN than in the RPA with G₀W₀'s edge, and 0.42 higher in HSE06 (20 and 14% of G₀W₀'s gap). DD-PBE0's and HISS's differed from the RPA's by 2 and 4% of it (root mean squares).", "lab_check": "No energy or level of this defect in an amorphous film was compared with a measurement, so those and their trends with composition are unchecked. In crystals, the enthalpies of making Zn₃N₂, GaN and InN from their metals' oxides and N₂, with O₂ given off, were compared with measured ones, at 298 K and with r²SCAN's harmonic modes. HSE06's were 8% too low (0.39 eV for each N; a root mean square), which misses our bar of 0.2 eV, DD-PBE0's 8%, r²SCAN's 6% and HISS's 3%. HSE06's changes between metals were off by 22% of the measured changes, within our bar of 50%. In crystalline ZnO, the (0/−1) level's depth under the conduction edge was compared with a measured optical threshold. HSE06's was 45% too shallow (0.95 eV), which misses our bar of 0.3 eV, r²SCAN's 72%, DD-PBE0's 30% and HISS's 27%, though a threshold can overstate a level's depth. There HSE06 puts most of the neutral form's hole on N, as is observed. The level's change between oxides is unchecked. HSE06's gap of amorphous InGaZnO₄ is 21% under measured ones, and DD-PBE0's and HISS's are 8 to 9% over.", "cell": {"atoms": "In24 Ga24 Zn24 O96", "side_Å": 12.75, "film's_density_g/cm³": 5.84}, "site": "cell 6, site 73 (In3Ga), an O that was chosen at random, apart from its cell's others", "that_O_in_the_perfect_film": {"its_metals_(and_how_many_O_each_has)": "Ga at 1.91 Å (5 O), In at 2.14 Å (6 O), In at 2.26 Å (6 O), In at 2.33 Å (6 O)", "Bader_charge_e": -1.31, "electron's_potential_energy_over_the_mean_at_O_eV": 0.09, "atoms_within_3.5_Å_of_it_xyz": "O 0.00 0.00 0.00; Ga -1.73 -0.08 0.82; In 1.70 -1.30 0.06; In -0.58 -0.57 -2.11; In 0.01 2.28 -0.47; O -1.96 1.74 0.25; O -2.46 -0.58 -0.98; O -0.19 1.42 -2.41; O 1.29 -1.58 -2.07; O -1.25 -0.81 2.53; O 2.89 0.49 0.55; O 1.77 -1.37 2.18; O 0.60 -3.19 0.29"}, "cell's_gap_eV": {"r²SCAN": 1.39, "HSE06": 2.47, "DD-PBE0": 3.43, "HISS": 3.43, "HSE06, relaxed": 2.52}, "calculated_static_permittivity_in_the_correction": 13.1, "charges": [{"charge": "+1", "starting_structures": "33", "it_is": "N bonded to an O", "bonds": ["O–N at 1.533 Å"], "its_anions": [{"atom": "O", "its_metals_(and_how_many_O_each_has)": "In at 2.15 Å (6 O), In at 2.57 Å (5 O)", "Bader_charge_e": -0.87}, {"atom": "N", "its_metals_(and_how_many_O_each_has)": "Ga at 1.93 Å (4 O), In at 2.10 Å (5 O), In at 2.24 Å (5 O)", "Bader_charge_e": -0.94}], "from_the_chosen_site_Å": 2.05, "film's_change": {"furthest_move": "O by 0.76 Å", "move_over_0.5_Å": "2 O", "bonds_broken": "1 In–O and 1 Zn–O"}, "atoms_within_3.5_Å_xyz": "O 0.11 -0.75 0.09; N -0.11 0.75 -0.09; In 1.98 0.99 -0.16; Ga -1.53 1.71 0.79; In 0.64 -1.47 -1.86; In -0.45 1.42 -2.20; O 1.54 0.46 -2.25; O -1.30 -0.62 -2.43; O 1.95 0.68 1.99; Ga 0.43 0.27 2.97; O -1.10 1.18 2.60; O -2.43 1.55 -1.21; Ga -2.81 -0.29 -1.43; O 0.28 -1.59 3.05; O -3.17 -1.42 -0.03", "its_own_atoms'_wavenumbers_cm⁻¹": [783, 662, 494, 420, 250, 178], "highest_filled_Kohn–Sham_level,_where_it's_over_the_valence_edge_and_lies_at_the_defect,_from_the_conduction_edge_eV": {"r²SCAN": -0.88, "HSE06": -1.86, "DD-PBE0": -2.8, "HISS": -2.77, "HSE06, relaxed": -1.75}, "formation_energy_eV": {"r²SCAN": 6.26, "HSE06": 6.33, "DD-PBE0": 6.77, "HISS": 6.97, "HSE06, relaxed": 6.32}, "of_which_the_images'_correction_in_r²SCAN_eV": 0.09, "to_add_for_a_free_energy_eV": {"against": "1 bar of N₂ and 0.2 bar of O₂", "100 °C": -0.08}}, {"charge": "0", "starting_structures": "7, of which 1 shared their charge with a band, or had no bond to hold it", "its_anions": [{"atom": "N", "its_metals_(and_how_many_O_each_has)": "Ga at 1.95 Å (4 O), In at 2.18 Å (5 O), In at 2.24 Å (5 O), In at 2.51 Å (5 O)", "Bader_charge_e": -1.18, "spin": 0.73}], "atoms_with_at_least_0.1_of_the_hole's_spin": [{"atom": "N", "its_metals_(and_how_many_O_each_has)": "Ga at 1.95 Å (4 O), In at 2.18 Å (5 O), In at 2.24 Å (5 O), In at 2.51 Å (5 O)", "Bader_charge_e": -1.18, "spin": 0.73, "is_the_defect's_own_atom": true}], "from_the_chosen_site_Å": 0.18, "film's_change": {"furthest_move": "O by 0.11 Å"}, "atoms_within_3.5_Å_xyz": "N 0.00 0.00 0.00; Ga -1.79 -0.18 0.73; In 1.65 -1.42 -0.08; In -0.05 2.17 -0.56; In -0.65 -0.74 -2.31; O -2.11 1.64 0.10; O -2.45 -0.73 -1.11; O -0.26 1.26 -2.52; O 2.88 0.36 0.45; O -1.32 -0.94 2.47; O 1.22 -1.71 -2.21; O 1.70 -1.49 2.06; O 0.55 -3.33 0.16; O 0.88 1.69 2.85; O 1.87 2.92 0.07", "formation_energy_eV": {"r²SCAN": 4.87, "HSE06": 4.94, "DD-PBE0": 4.95, "HISS": 5.06, "HSE06, relaxed": 4.93}}, {"charge": "−1", "starting_structures": "21", "it_is": "a nitride ion", "its_anions": [{"atom": "N", "its_metals_(and_how_many_O_each_has)": "Ga at 1.90 Å (4 O), In at 2.10 Å (5 O), In at 2.19 Å (4 O), In at 2.20 Å (5 O)", "Bader_charge_e": -1.56}], "from_the_chosen_site_Å": 0.03, "film's_change": {"furthest_move": "In by 0.13 Å"}, "atoms_within_3.5_Å_xyz": "N 0.00 0.00 0.00; Ga -1.71 -0.09 0.83; In 1.66 -1.29 0.09; In 0.03 2.14 -0.46; In -0.56 -0.58 -2.04; O -2.04 1.76 0.25; O -2.55 -0.58 -1.01; O -0.23 1.41 -2.49; O 1.32 -1.64 -2.12; O -1.26 -0.82 2.62; O 2.96 0.48 0.62; O 1.77 -1.39 2.25; O 0.61 -3.24 0.30", "its_own_atoms'_wavenumbers_cm⁻¹": [724, 536, 453], "highest_filled_Kohn–Sham_level,_where_it's_over_the_valence_edge_and_lies_at_the_defect,_from_the_conduction_edge_eV": {"r²SCAN": -0.78, "HSE06": -1.67, "DD-PBE0": -2.58, "HISS": -2.47, "HSE06, relaxed": -1.74}, "formation_energy_eV": {"r²SCAN": 4.28, "HSE06": 4.02, "DD-PBE0": 3.64, "HISS": 3.81, "HSE06, relaxed": 3.98}, "of_which_the_images'_correction_in_r²SCAN_eV": 0.12, "to_add_for_a_free_energy_eV": {"against": "1 bar of N₂ and 0.2 bar of O₂", "100 °C": -0.04}}], "between_the_charges'_forms_in_r²SCAN_Å": {"+1 and 0": 2.2, "+1 and −1": 2.1, "0 and −1": 0.2}, "levels_from_the_conduction_edge_eV": {"(+1/−1)": {"r²SCAN": -0.99, "HSE06": -1.15, "DD-PBE0": -1.57, "HISS": -1.58, "HSE06, relaxed": -1.17}, "(+1/0)": {"r²SCAN": -1.4, "HSE06": -1.39, "DD-PBE0": -1.82, "HISS": -1.91, "HSE06, relaxed": -1.39}, "(0/−1)": {"r²SCAN": -0.58, "HSE06": -0.92, "DD-PBE0": -1.32, "HISS": -1.25, "HSE06, relaxed": -0.95}}, "those_levels_over_the_valence_edge_eV": {"(+1/−1)": {"r²SCAN": 0.4, "HSE06": 1.32, "DD-PBE0": 1.86, "HISS": 1.85, "HSE06, relaxed": 1.35}, "(+1/0)": {"r²SCAN": -0.01, "HSE06": 1.09, "DD-PBE0": 1.61, "HISS": 1.52, "HSE06, relaxed": 1.13}, "(0/−1)": {"r²SCAN": 0.81, "HSE06": 1.55, "DD-PBE0": 2.11, "HISS": 2.18, "HSE06, relaxed": 1.57}}, "correlation_energy_U,_the_second_electron's_level_less_the_first's_eV": {"r²SCAN": 0.81, "HSE06": 0.46, "DD-PBE0": 0.5, "HISS": 0.66, "HSE06, relaxed": 0.44}, "stablest_of_these_charges_at_the_conduction_edge,_before_any_hop": {"r²SCAN": "−1", "HSE06": "−1", "DD-PBE0": "−1", "HISS": "−1", "HSE06, relaxed": "−1"}, "those_methods_agree_on_it": true, "formation_energy_of_this_site's_bare_vacancy,_before_any_settling_elsewhere,_by_charge_eV": {"+2": {"r²SCAN": 3.76, "HSE06": 3.94, "DD-PBE0": 4.8, "HISS": 5.05, "HSE06, relaxed": 3.97}, "0": {"r²SCAN": 4.3, "HSE06": 4.13, "DD-PBE0": 4.23, "HISS": 4.69, "HSE06, relaxed": 4.11}}, "energy_of_filling_it_from_½N₂,_with_electrons_at_the_conduction_edge_eV": {"from charge 0 to −1": {"r²SCAN": -0.02, "HSE06": -0.12, "DD-PBE0": -0.59, "HISS": -0.87, "HSE06, relaxed": -0.13}, "from charge +2 to −1": {"r²SCAN": 0.52, "HSE06": 0.07, "DD-PBE0": -1.16, "HISS": -1.23, "HSE06, relaxed": 0.0}}, "notes": ["In r²SCAN the level (+1/0) is under the valence edge, so that charge's holes would rather be in the band."], "note_on_the_runs": "A run of rough relaxations has up to four, with the time of all and the steps of the longest.", "run_times": ["rough r²SCAN relaxations of a search, in our DFT code, 26 runs (168 atoms): 53 to 1,084 s each on 4 vCPUs (AMD EPYC, Intel Xeon).", "relaxations with a learned potential, and not DFT, 2 runs (168 atoms): 7 to 9 s each on one shared H100.", "r²SCAN relaxation and single point, in our DFT code, 3 runs (168 atoms): 155 to 480 s each on 8 vCPUs (AMD EPYC, Intel Xeon).", "single points in HSE06, DD-PBE0, HISS, with the search for lower states, in our DFT code, 3 runs (168 atoms): 48 to 129 s each on one H100.", "HSE06 relaxation and single point, in our DFT code, 3 runs (168 atoms): 23 to 45 s each on one H100.", "r²SCAN force constants by finite differences, in our DFT code, 3 runs (168 atoms): 236 to 799 s each on 8 vCPUs (AMD EPYC, Intel Xeon).", "the molecule N₂ in each method, with its modes, in our DFT code (2 atoms): 578 s on 8 vCPUs (Intel Xeon).", "the molecule O₂ in each method, in our DFT code (2 atoms): 231 s on 8 vCPUs (AMD EPYC).", "r²SCAN relaxation and single point, in our DFT code (168 atoms): 17 s on one H100.", "single points in HSE06, DD-PBE0, HISS, with the search for lower states, in our DFT code (168 atoms): 39 s on one H200.", "HSE06 relaxation and single point, in our DFT code (168 atoms): 20 s on one H200.", "single points in r²SCAN, HSE06, DD-PBE0, HISS, with the search for lower states, in our DFT code (168 atoms): 146 s on one H100.", "single points in HSE06, with the search for lower states, in our DFT code (168 atoms): 40 s on one H100."]}